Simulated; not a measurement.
{"formula": "LaCo4B4", "space_group": "P4_2/n", "property": "Bader charges", "method": {"name": "r²SCAN, with Bader's analysis of the density", "program": "our DFT code", "known_error": "In our tests on over 100 crystals, our DFT code's and VASP's mean charges of an element differed by 0.01 e in the median, and by about 0.3 e at most, in perchlorates, where our DFT code's match a calculation with all the electrons."}, "notes": ["A Bader charge is not an oxidation state: in a salt it's usually smaller, and in an alloy it also counts how the atoms share the space.", "Our own script averages the atoms' charges, and gives any maximum of the density on a bond between two like atoms of a non-metal or metalloid to those atoms.", "Electrons between the atoms, as in an electride, count as an atom's unless the density has a maximum there.", "The remaining notes are on the crystal's structure and ground state.", "r²SCAN puts the magnetic metals Cr, Fe and Co too low in energy beside many of their compounds, so one that has been made can seem unstable, most of all where that element is among its competing phases."], "values": {"mean_charges_e": {"La": 1.58, "Co": 0.0, "B": -0.39}, "mean_basin_volumes_Å3": {"La": 18.1, "Co": 10.6, "B": 8.6}}, "structure": {"origin_choice": 2, "cell": {"a": 7.09, "c": 3.765}, "sites": [["La", "2a", 0.25, 0.25, 0.25], ["Co", "8g", 0.1082, 0.6347, 0.1448], ["B", "8g", 0.0468, 0.911, 0.147]], "relaxed_in": "r²SCAN", "starting_structure": "a calculated one from the Materials Project"}, "ground_state": {"method": "r²SCAN", "program": "our DFT code", "energy_above_hull_meV_per_atom": 24, "magnetic_order": "none"}, "run_times": {"this_property": ["Our DFT code, r²SCAN single point with Bader charges (18 atoms, 450 k-points): 16 s on 16 vCPUs (AMD EPYC)."]}}